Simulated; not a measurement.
{"formula": "Y7FeI12", "space_group": "R-3", "property": "Bader charges", "method": {"name": "r²SCAN+rVV10, with Bader's analysis of the density", "program": "our DFT code", "known_error": "In our tests on over 100 crystals, our DFT code's and VASP's mean charges of an element differed by 0.01 e in the median, and by about 0.3 e at most, in perchlorates, where our DFT code's match a calculation with all the electrons."}, "notes": ["Sites are numbered by element in the order of the structure's list, and are given only where an element's atoms differ by 0.05 e or more.", "A range is over the atoms of one site, which the magnetic order or its distortion makes unlike.", "A Bader charge is not an oxidation state: in a salt it's usually smaller, and in an alloy it also counts how the atoms share the space.", "Our own script averages the atoms' charges, and gives any maximum of the density on a bond between two like atoms of a non-metal or metalloid to those atoms.", "The values leave out spin–orbit coupling.", "The remaining notes are on the crystal's structure and ground state.", "Without a U, the gap in r²SCAN+rVV10 of a compound with moments on an open d shell can be several times too narrow.", "r²SCAN+rVV10 can choose the wrong magnetic order, or give one to a crystal that really has none."], "caution": "The crystal's structure or ground state is in some doubt; see the notes after the results.", "values": {"mean_charges_e": {"Y": 1.65, "Fe": -2.89, "I": -0.72}, "charges_of_unlike_sites_e": {"Y1": 1.94, "Y2": {"from": 1.54, "to": 1.64}}, "mean_basin_volumes_Å3": {"Y": 17.4, "Fe": 33.6, "I": 47.4}}, "structure": {"cell": {"a": 15.367, "c": 10.674}, "sites": [["Y", "3a", 0, 0, 0], ["Y", "18f", 0.0435, 0.1569, 0.363], ["Fe", "3b", 0, 0, 0.5], ["I", "18f", 0.0165, 0.5871, 0.161], ["I", "18f", 0.0509, 0.1814, 0.8384]], "relaxed_in": "r²SCAN+rVV10", "starting_structure": "a calculated one from the Materials Project"}, "ground_state": {"method": "r²SCAN+rVV10", "program": "our DFT code", "energy_above_hull_meV_per_atom": 0, "magnetic_order": "ferrimagnetic", "kind_of_order_is_decided_in_this_method": false}, "notes_on_the_results": {"notes": ["The remaining notes are on the crystal's structure and ground state.", "The magnetic order is undecided, since the lowest states are too close to rank with confidence.", "The gap depends on the order: in r²SCAN+rVV10 and on the same k-points, another state, with opposed spins and no net moment, has a gap that is 0.08 eV wider.", "A distortion to a lower symmetry strains the crystal by up to 0.4% and shifts atoms by up to 0.08 Å, which is averaged out in the structure that is given.", "The ground state's band edges weren't searched for again with spin–orbit coupling, so its gap with that may be too wide."]}, "run_times": {"this_property": ["Our DFT code, r²SCAN+rVV10 single point with Bader charges (40 atoms, 80 k-points, spin-polarised): 12 min on 32 vCPUs (AMD EPYC)."]}}